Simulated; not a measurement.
{"conductor": "CuAl2 (θ phase)", "space_group": "I4/mcm (140)", "shape": "a free-standing (110) film with both faces ending in Al that, as cut, lies 1.35 Å above the next layer, of Al", "atoms_in_the_bare_cut's_repeat": "Al30Cu14", "cover_on_the_upper_face": "H", "nominal_thickness_nm_at_r²SCAN's_lattice": 3.11, "series": ["The (110) films of CuAl2 (θ phase) with both faces ending in Al that, as cut, lies 1.35 Å above the next layer, of Al, with H on the upper face", "Covers on the 3.11 nm (110) film of CuAl2 (θ phase) with both faces ending in Al that, as cut, lies 1.35 Å above the next layer, of Al"], "about": "The ballistic conductance counts the channels that are open along the current, with the atoms at rest. It's the most that this perfect periodic structure could pass, with ideal contacts, and isn't a resistivity: a real line conducts far less once it's longer than a mean free path, and roughness can scatter its surface's states most.", "method": "Plane-wave PAW DFT in VASP, in r²SCAN, PBEsol and RPBE, at 450 eV, with the datasets H, Al and Cu, about 13 Å of vacuum and no dipole correction. The structure is r²SCAN's, and in PBEsol and RPBE it's scaled evenly to that method's own bulk volume, without being relaxed again. The self-consistent run, which gives the work function, has a Gaussian smearing of 0.06 eV, and k-points that span 60 Å or more. In its fixed potential we took the bands and their slopes at 240 k-points in r²SCAN. Our own script then continued each level linearly across its cell of that mesh, found the chemical potential at 300 K, and averaged the number of open channels over the electrons' energies. The bulk's values are calculated likewise, along the same direction. The nominal thickness is that of a layer that holds the conductor's atoms at the bulk's mean volume for an atom. The adsorption energy is over the bare film and half of a molecule of H2, at 0 K and with no zero-point energy, so a negative one binds. 1 fΩ m² is 10⁻¹⁵ Ω m², and one quantum is 77.5 µS.", "structure_found_by": "It's a flat cut through the crystal. It keeps r²SCAN's bulk lattice along its plane, in the shortest repeat. PBEsol relaxed all its atoms, both as cut and from a shaken start with no symmetry. The shaken one ended no lower, to within 12 meV, so r²SCAN then relaxed the other. Longer repeats and other packings weren't searched, so it needn't be the lowest form, and a real film might reconstruct or break up. One H atom in each repeat was then set on the upper face at 6 places in turn, and the whole film was shaken and relaxed in PBEsol. Those ended up to 0.39 eV apart, and r²SCAN relaxed the lowest, in any symmetry that it nearly had and that cost it no energy. Other coverages, other orders and starts beneath the face weren't tried. The cover has one atom in each repeat of the bare film, or 4.9 per nm². It's perfectly ordered, so it changes the bands but scatters nothing. Its atoms lie 4.8 Å apart, in rows that are 4.2 Å apart and run at 0° to [001] and 61° to [1-1-1]. r²SCAN's relaxation has 0.1 eV of smearing, and k-points that span 40 Å or more. With those it also tried a start with parallel moments and one with mixed signs. No moment of 0.1 μB stayed that lowers the cell by 3 meV, so the final runs start with no spin.", "tests": "Our sums gave free electrons' exact conductance within 1% in one, two and three dimensions, but they can miscount at a node or a small gap, usually upwards, unless the mesh there is very fine. Several metals' bulk conductances are within about 1% of those that a second code, our DFT code, gave by another method, and CoSi's and CuAl2's within 3%. A finer mesh moved most tested bulks' by at most about 1%. In seven films, of Cu, Ru, Mo, NiAl, MoP, CoSi and NbAs, a cutoff of 600 eV, 5 Å more vacuum, denser k-points or a finer mesh for the bands moved r²SCAN's conductance by at most 1.1%, its excess energy by 0.4% and its work function by 0.03 eV (0.7%). ", "lab_check": "The conductance hasn't been checked against measurements. The work functions missed our check, on 24 clean faces of ten elements, in films of 1.5 nm or more, against Derry, Kern and Worth's recommended values (as arXiv:1902.07811 quotes them). On average r²SCAN's were 0.28 eV (5.9%) off, PBEsol's 0.20 eV (4.2%) and RPBE's 0.41 eV (8.7%), mostly too low, where our mark was 5%. Their changes between faces were 38 to 43% off, against a mark of 35%, though about 89% had the right sign.", "results": {"r²SCAN": {"ballistic_conductance_along": {"[001]": {"in_quanta_of_2e2_over_h_per_nm_of_width": 28.6, "per_area_of_the_cross_section_per_fOhm_m2": 0.714, "the_bulk's_per_fOhm_m2": 1.11, "over_the_bulk's": 0.64, "over_the_bare_film's": 0.811, "quanta_with_the_chemical_potential_shifted_by_eV": {"-0.2": 28.0, "-0.1": 29.7, "+0.1": 28.8, "+0.2": 28.6}, "conductivity_over_the_bulk's_if_all_states_had_one_lifetime": 0.518}, "[1-1-1]": {"in_quanta_of_2e2_over_h_per_nm_of_width": 26.6, "per_area_of_the_cross_section_per_fOhm_m2": 0.664, "the_bulk's_per_fOhm_m2": 0.955, "over_the_bulk's": 0.695, "over_the_bare_film's": 0.842, "quanta_with_the_chemical_potential_shifted_by_eV": {"-0.2": 26.9, "-0.1": 27.4, "+0.1": 26.3, "+0.2": 26.3}, "conductivity_over_the_bulk's_if_all_states_had_one_lifetime": 0.518}}, "density_of_states_at_the_chemical_potential_per_eV_and_atom_of_the_conductor": 0.305, "the_bulk's_density_of_states": 0.309, "mean_of_the_two_faces'_work_functions_eV": 4.37, "adsorption_energy_eV_per_atom": -0.37}, "PBEsol": {"lengths_scaled_by": 1.0025, "ballistic_conductance_along": {"[001]": {"in_quanta_of_2e2_over_h_per_nm_of_width": 29.8, "per_area_of_the_cross_section_per_fOhm_m2": 0.741, "the_bulk's_per_fOhm_m2": 1.14, "over_the_bulk's": 0.648, "over_the_bare_film's": 0.818, "quanta_with_the_chemical_potential_shifted_by_eV": {"-0.2": 29.0, "-0.1": 31.2, "+0.1": 29.3, "+0.2": 28.5}, "conductivity_over_the_bulk's_if_all_states_had_one_lifetime": 0.527}, "[1-1-1]": {"in_quanta_of_2e2_over_h_per_nm_of_width": 27.7, "per_area_of_the_cross_section_per_fOhm_m2": 0.689, "the_bulk's_per_fOhm_m2": 0.983, "over_the_bulk's": 0.701, "over_the_bare_film's": 0.842, "quanta_with_the_chemical_potential_shifted_by_eV": {"-0.2": 28.3, "-0.1": 28.9, "+0.1": 26.7, "+0.2": 26.6}, "conductivity_over_the_bulk's_if_all_states_had_one_lifetime": 0.528}}, "density_of_states_at_the_chemical_potential_per_eV_and_atom_of_the_conductor": 0.325, "the_bulk's_density_of_states": 0.327, "mean_of_the_two_faces'_work_functions_eV": 4.34, "adsorption_energy_eV_per_atom": -0.37}, "RPBE": {"lengths_scaled_by": 1.0202, "ballistic_conductance_along": {"[001]": {"in_quanta_of_2e2_over_h_per_nm_of_width": 29.6, "per_area_of_the_cross_section_per_fOhm_m2": 0.724, "the_bulk's_per_fOhm_m2": 1.13, "over_the_bulk's": 0.641, "over_the_bare_film's": 0.817, "quanta_with_the_chemical_potential_shifted_by_eV": {"-0.2": 28.5, "-0.1": 31.2, "+0.1": 28.8, "+0.2": 27.4}, "conductivity_over_the_bulk's_if_all_states_had_one_lifetime": 0.514}, "[1-1-1]": {"in_quanta_of_2e2_over_h_per_nm_of_width": 28.0, "per_area_of_the_cross_section_per_fOhm_m2": 0.685, "the_bulk's_per_fOhm_m2": 0.971, "over_the_bulk's": 0.705, "over_the_bare_film's": 0.854, "quanta_with_the_chemical_potential_shifted_by_eV": {"-0.2": 28.3, "-0.1": 29.1, "+0.1": 26.8, "+0.2": 26.5}, "conductivity_over_the_bulk's_if_all_states_had_one_lifetime": 0.53}}, "density_of_states_at_the_chemical_potential_per_eV_and_atom_of_the_conductor": 0.334, "the_bulk's_density_of_states": 0.335, "mean_of_the_two_faces'_work_functions_eV": 4.23, "adsorption_energy_eV_per_atom": -0.21}}, "agreement_on_the_conductance_per_area": {"[001]": {"range_across_methods_as_percent_of_their_mean": 4, "it_is": "below the bulk's in every method"}, "[1-1-1]": {"range_across_methods_as_percent_of_their_mean": 4, "it_is": "below the bulk's in every method"}}, "inside_the_film": {"about": "In r²SCAN. The shares of the conductance along [001] weigh each state by its projections on the atoms' spheres, which favour d orbitals.", "layers": 29, "spacings_of_the_top_layers_in_the_bulk_and_here_A": [[1.349, 1.403], [0.77, 0.691], [0.77, 0.813]], "the_cover": {"atoms_per_nm2": 4.9, "height_over_the_conductor's_highest_atom_A": 1.04, "bonds_within_1.25_times_its_shortest_A": {"Al": [1.78, 1.78]}, "percent_of_the_conductance": 0.1}, "percent_of_the_conductance_by_layer_from_the_top": [["Al2", 2.2], ["Al", 1.3], ["Cu2", 6.5], ["Al", 1.2], ["Al2", 2.9], ["Al", 1.5], ["Cu2", 7.4], ["Al", 1.5], ["Al2", 3.1], ["Al", 1.6], ["Cu2", 7.9], ["Al", 1.6], ["Al2", 3.5], ["Al", 1.6], ["Cu2", 8.0], ["Al", 1.6], ["Al2", 3.5], ["Al", 1.6], ["Cu2", 8.1], ["Al", 1.5], ["Al2", 3.3], ["Al", 1.5], ["Cu2", 7.7], ["Al", 1.7], ["Al2", 3.2], ["Al", 1.4], ["Cu2", 8.0], ["Al", 1.5], ["Al2", 3.3]], "surface_states": {"about": "States with over three quarters of their weight within 5 Å of the outermost atoms. We haven't tested which of them are topological.", "percent_of_the_conductance": 0, "percent_of_the_atoms_that_lie_there": 33}}, "structure_in_r²SCAN": {"repeat_A": [[4.7938, 0.0, 0.0], [2.3969, 4.2391, 0.0]], "currents'_directions": {"[001]": [1.0, 0.0, 0.0], "[1-1-1]": [0.492, -0.87, 0.0]}, "atoms_A": [["Al", 2.415, 3.48, 7.509], ["Al", 2.401, 0.753, 7.509], ["Al", 4.805, 2.116, 8.752], ["Cu", 6.003, 4.236, 9.643], ["Cu", 3.606, 4.236, 9.656], ["Al", 2.408, 2.116, 10.351], ["Al", 4.805, 3.462, 11.753], ["Al", 0.011, 0.771, 11.753], ["Al", 2.408, 2.116, 13.079], ["Cu", 3.606, 4.236, 13.864], ["Cu", 6.003, 4.236, 13.861], ["Al", 4.805, 2.116, 14.629], ["Al", 2.408, 3.464, 15.983], ["Al", 2.408, 0.769, 15.983], ["Al", 4.805, 2.116, 17.329], ["Cu", 6.003, 4.236, 18.099], ["Cu", 3.606, 4.236, 18.104], ["Al", 2.408, 2.116, 18.869], ["Al", 4.804, 3.465, 20.222], ["Al", 0.012, 0.768, 20.222], ["Al", 2.408, 2.116, 21.572], ["Cu", 3.606, 4.236, 22.344], ["Cu", 6.003, 4.236, 22.344], ["Al", 4.805, 2.116, 23.118], ["Al", 2.41, 3.466, 24.467], ["Al", 2.406, 0.766, 24.467], ["Al", 4.805, 2.116, 25.818], ["Cu", 6.003, 4.236, 26.589], ["Cu", 3.606, 4.236, 26.59], ["Al", 2.408, 2.116, 27.357], ["Al", 4.802, 3.464, 28.71], ["Al", 0.014, 0.768, 28.71], ["Al", 2.408, 2.116, 30.06], ["Cu", 3.606, 4.236, 30.831], ["Cu", 6.003, 4.236, 30.836], ["Al", 4.805, 2.116, 31.592], ["Al", 2.418, 3.466, 32.945], ["Al", 2.398, 0.767, 32.945], ["Al", 4.805, 2.116, 34.263], ["Cu", 6.003, 4.236, 35.079], ["Cu", 3.606, 4.236, 35.072], ["Al", 2.408, 2.116, 35.767], ["Al", 4.81, 3.437, 37.169], ["Al", 0.006, 0.796, 37.169], ["H", 1.21, -0.003, 38.205]]}, "run_times": ["r²SCAN relaxation of a bulk crystal, in VASP, 4 runs (1 to 6 atoms): 12 to 274 s each on 16 vCPUs (AMD EPYC).", "r²SCAN bands of a bulk crystal, in VASP (6 atoms): 454 s on 32 vCPUs (AMD EPYC).", "PBEsol relaxation of a bulk crystal, in VASP, 4 runs (1 to 6 atoms): 6 to 126 s each on 16 vCPUs (AMD EPYC).", "PBEsol bands of a bulk crystal, in VASP (6 atoms): 163 s on 32 vCPUs (AMD EPYC).", "RPBE relaxation of a bulk crystal, in VASP, 4 runs (1 to 6 atoms): 6 to 134 s each on 16 vCPUs (AMD EPYC).", "RPBE bands of a bulk crystal, in VASP (6 atoms): 176 s on 32 vCPUs (Intel Xeon).", "PBEsol relaxation of a film, in VASP, 9 runs (44 to 45 atoms): 811 to 8,740 s each on 32 vCPUs (AMD EPYC).", "r²SCAN relaxation of a film, in VASP, 2 runs (44 to 45 atoms): 2,324 to 9,253 s each on 32 vCPUs (AMD EPYC).", "r²SCAN single point of a film, in VASP, 5 runs (44 to 45 atoms): 2,520 to 17,142 s each on 32 vCPUs (AMD EPYC, Intel Xeon).", "r²SCAN bands of a film, in VASP, 2 runs (44 to 45 atoms): 9,431 to 20,356 s each on 32 vCPUs (AMD EPYC, Intel Xeon).", "r²SCAN single point of a bulk crystal, in VASP, 2 runs (1 to 6 atoms): 20 to 382 s each on 16 vCPUs (AMD EPYC).", "PBEsol bands of a film, in VASP, 2 runs (44 to 45 atoms): 3,597 to 9,601 s each on 32 vCPUs (AMD EPYC, Intel Xeon).", "PBEsol single point of a bulk crystal, in VASP, 2 runs (1 to 6 atoms): 5 to 424 s each on 16 vCPUs (AMD EPYC).", "RPBE bands of a film, in VASP, 2 runs (44 to 45 atoms): 4,762 to 6,763 s each on 32 vCPUs (AMD EPYC, Intel Xeon).", "RPBE single point of a bulk crystal, in VASP, 2 runs (1 to 6 atoms): 37 to 441 s each on 16 vCPUs (AMD EPYC).", "PBEsol relaxation of a film, in VASP, which ended unfinished, 4 runs (45 atoms): 6,694 to 9,107 s each on 32 vCPUs (AMD EPYC).", "r²SCAN relaxation of a molecule, in VASP, 2 runs (2 atoms): 26 to 31 s each on 16 vCPUs (AMD EPYC).", "r²SCAN single point of a molecule, in VASP (2 atoms): 12 s on 16 vCPUs (AMD EPYC).", "PBEsol single point of a film, in VASP (44 atoms): 1,086 s on 32 vCPUs (AMD EPYC).", "PBEsol relaxation of a molecule, in VASP, 2 runs (2 atoms): 6 to 11 s each on 16 vCPUs (AMD EPYC, Intel Xeon).", "PBEsol single point of a molecule, in VASP (2 atoms): 7 s on 16 vCPUs (AMD EPYC).", "RPBE single point of a film, in VASP (44 atoms): 1,443 s on 32 vCPUs (AMD EPYC).", "RPBE relaxation of a molecule, in VASP, 2 runs (2 atoms): 6 to 25 s each on 16 vCPUs (AMD EPYC).", "RPBE single point of a molecule, in VASP (2 atoms): 8 s on 16 vCPUs (AMD EPYC)."]}